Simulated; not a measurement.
{"reaction": "AlH3(thf) → AlH3 + THF", "what": "Loss of thf from trihydrido(tetrahydrofuran)aluminium as a neutral molecule, in the gas", "ligands": {"thf": "tetrahydrofuran"}, "about": "Each species is calculated as one uncharged molecule in vacuum, in its lowest form found, whatever its form in a real solid, liquid or vapour. Molecules are chosen to fill series, and some have never been made.", "series": ["Loss of thf from MH3(thf) as a neutral molecule, in the gas", "Loss of L from AlH3L as a neutral molecule, in the gas", "Loss of thf from Al(thf)Z3 as a neutral molecule, in the gas"], "method": {"program": "The DFT code, in Gaussian basis sets, with all electrons and scalar relativity (X2C).", "structures": "Shapes, conformers and spins were searched with the learned potential OrbMol-v2. The lowest few of each spin were then relaxed in PBE0-D3(BJ), which also gave the harmonic vibrations. That used x2c-TZVPPall on C and H, and the energies' basis on other atoms.", "energies": "Single points on those structures, each with a search for lower electronic states, in x2c-TZVPPall (quadruple zeta from K on) with added diffuse functions, and with no counterpoise correction. Open shells are unrestricted, and so is a singlet where that lowers it. Each species has the spin that is lowest in ωB97M-V, which is the main method. ωB97M(2) is a double hybrid.", "CCSD(T)": "On restricted Hartree–Fock orbitals, in x2c-TZVPPall, plus MP2's change on going to x2c-QZVPPall with added diffuse functions. Hf to Hg instead have cc-pwCVTZ-PP and cc-pwCVQZ-PP, with core potentials. The valence is correlated, with any shells just under it, and the rest is frozen. It isn't extrapolated to a complete basis.", "thermal_terms": "An ideal gas at 1 bar, of rigid rotors with PBE0-D3(BJ)'s unscaled harmonic vibrations. The entropy of modes under about 100 cm⁻¹ is damped by Grimme's formula. Only one conformer counts, so entropies and free energies of floppy molecules are rough. All the methods share these terms, and the spin–orbit shift.", "charges_and_bond_orders": "Intrinsic charges and spin populations come from the DFT code's own form of intrinsic atomic orbitals, and bond orders are Wiberg–Mayer indices in similar orbitals.", "spin_orbit_coupling": "Only degenerate radicals' first-order lowering is counted, from their PBE0 orbitals, or for a free atom from the DFT code's built-in PBE atom."}, "check_against_measurements": "On 25 measured binding enthalpies of neutral ligands (mostly CO on transition metals, and amines and ethers on group 13), ωB97M-V is off by a mean of 13 kJ/mol (12%), and misses the marks that were set beforehand. Its changes between like molecules are 52% off, and 23 of the 27 clear ones have the right sign. The other methods' mean errors are PBE0-D3(BJ) 14% (a miss), r²SCAN-D4 17% (a miss), ωB97M(2) 27% (a miss), CCSD(T) 9.9% on 18. CCSD(T)'s leaves out 2 cases with a free Cu atom or opposed spins, withheld by a rule made after this check showed that such values can be far off.", "check_of_the_search": "Of 139 random reactions that were searched again, with 2.5 times the effort and other random starts, 0 of 263 species and 2 of 32 saddles came out over 4 kJ/mol lower. The largest fall in a barrier was 41 kJ/mol (13%). The reaction enthalpies moved by a mean of 0.1 kJ/mol (0.04%). That leaves out 1 whose repeat hadn't ended.", "products_less_reactants": {"enthalpy_at_298_K_kJ_per_mol": {"ωB97M-V": 108.4, "PBE0-D3(BJ)": 106.7, "r²SCAN-D4": 112.2, "ωB97M(2)": 107.5, "CCSD(T)": 109.1}, "agreement": "The 5 values agree on its sign. They span 5 kJ/mol, or 5% of ωB97M-V's.", "its_parts_kJ_per_mol": {"ωB97M-V electronic energy": 117.0, "spin–orbit shift": 0.0, "PBE0-D3(BJ) zero-point energy": -11.1, "heating to 298 K": 2.5}, "PBE0-D3(BJ)_entropy_at_298_K_J_per_mol_K": 138, "ωB97M-V_Gibbs_energy_at_1_bar_kJ_per_mol": {"298 K": 67, "500 K": 39, "700 K": 12}, "D3(BJ)_dispersion's_part_of_PBE0's_value_kJ_per_mol": 10.1}, "the_broken_bond_in_PBE0-D3(BJ)": {"ligand": "thf", "distances_Å": {"Al–O": 1.959}, "bond_order": 0.36, "relaxed_force_constant_N_per_m": 114, "ligand's_intrinsic_charge_e": 0.22, "ligand's_Bader_charge_e": -0.01, "electronic_energy_to_part_the_unrelaxed_fragments_kJ_per_mol": 135, "their_relaxation_afterwards_kJ_per_mol": {"the rest": -17, "the ligand": -4}}, "ceilings_on_the_rate": {"method": "A rough ceiling, as no path was searched: the equilibrium constant, times the rate at which the two products would rejoin if every collision of hard spheres 5 Å across did so, and at most kT/h. A barrier to rejoining, a change of spin or the need to line up makes the real rate lower, perhaps by powers of ten. It's the forward rate alone, in the high-pressure limit, so a small molecule at a reactor's pressure can be far slower, and a surface far faster. The rates aren't checked against measurements, and an error of 10 kJ/mol changes one 8-fold at 300 °C. The methods share their entropies, whose error can be tenfold too, and isn't in the spread.", "200 °C": {"log10_of_the_rate_per_s": {"ωB97M-V": 5.2, "PBE0-D3(BJ)": 5.4, "r²SCAN-D4": 4.8, "ωB97M(2)": 5.3, "CCSD(T)": 5.1}, "spread_across_methods_in_powers_of_ten": 0.6, "in_ωB97M-V": {"set_by": "the products' parting", "ΔH_kJ_per_mol": 107, "log10_of_the_prefactor_of_exp(−ΔH/RT)_per_s": 17.0}}, "300 °C": {"log10_of_the_rate_per_s": {"ωB97M-V": 7.2, "PBE0-D3(BJ)": 7.4, "r²SCAN-D4": 6.9, "ωB97M(2)": 7.3, "CCSD(T)": 7.2}, "spread_across_methods_in_powers_of_ten": 0.5, "in_ωB97M-V": {"set_by": "the products' parting", "ΔH_kJ_per_mol": 105, "log10_of_the_prefactor_of_exp(−ΔH/RT)_per_s": 16.8}}, "400 °C": {"log10_of_the_rate_per_s": {"ωB97M-V": 8.7, "PBE0-D3(BJ)": 8.8, "r²SCAN-D4": 8.4, "ωB97M(2)": 8.7, "CCSD(T)": 8.6}, "spread_across_methods_in_powers_of_ten": 0.4, "in_ωB97M-V": {"set_by": "the products' parting", "ΔH_kJ_per_mol": 104, "log10_of_the_prefactor_of_exp(−ΔH/RT)_per_s": 16.7}}}, "species": [{"species": "AlH3(thf)", "name": "trihydrido(tetrahydrofuran)aluminium", "formula": "C4H11AlO", "spin": "singlet", "starts_relaxed": {"by the learned potential": 32, "by DFT, until clearly higher": 2}, "in_PBE0-D3(BJ)": {"bonds_to_the_centre": [{"ligand": "H", "count": 2, "distances_Å": {"Al–H": 1.598}, "bond_order": 0.91, "relaxed_force_constant_N_per_m": 196, "ligand's_intrinsic_charge_e": -0.26}, {"ligand": "H", "count": 1, "distances_Å": {"Al–H": 1.608}, "bond_order": 0.9, "relaxed_force_constant_N_per_m": 187, "ligand's_intrinsic_charge_e": -0.27}, {"ligand": "thf", "count": 1, "distances_Å": {"Al–O": 1.959}, "bond_order": 0.36, "relaxed_force_constant_N_per_m": 114, "ligand's_intrinsic_charge_e": 0.22}], "angles_degrees": {"H–Al–H": [116, 117, 120], "H–Al–O": [98, 99, 100]}, "centre's_charge_e": {"intrinsic": 0.56, "Bader": 2.29}, "dipole_moment_D": 5.98, "highest_filled_level_eV": -7.24, "orbital_gap_eV": 6.76, "zero_point_energy_kJ_per_mol": 366.6, "entropy_at_298_K_J_per_mol_K": 367, "strongest_harmonic_infrared_bands_[cm⁻¹,km/mol]": [[756, 786], [769, 161], [1072, 94], [1816, 288], [1854, 314]], "atoms_Å": "Al 0.000 0.000 0.000; H -0.850 -0.200 -1.339; H 1.391 -0.801 0.095; H -0.758 0.264 1.381; C 2.294 3.154 -1.423; C 2.811 2.829 -0.027; C 1.553 2.385 0.688; O 0.728 1.785 -0.343; C 1.289 2.048 -1.653; H 1.801 4.128 -1.434; H 3.076 3.157 -2.181; H 3.530 2.008 -0.069; H 3.284 3.676 0.467; H 1.721 1.634 1.460; H 0.990 3.219 1.109; H 0.464 2.307 -2.313; H 1.764 1.130 -2.008"}}, {"species": "AlH3", "name": "aluminium trihydride", "formula": "H3Al", "spin": "singlet", "starts_relaxed": {"by the learned potential": 16, "by DFT, until clearly higher": 3}, "in_PBE0-D3(BJ)": {"bonds_to_the_centre": [{"ligand": "H", "count": 3, "distances_Å": {"Al–H": 1.584}, "bond_order": 0.93, "relaxed_force_constant_N_per_m": 212, "ligand's_intrinsic_charge_e": -0.23}], "angles_degrees": {"H–Al–H": [120]}, "centre's_charge_e": {"intrinsic": 0.7, "Bader": 2.22}, "dipole_moment_D": 0.0, "highest_filled_level_eV": -8.57, "orbital_gap_eV": 6.8, "zero_point_energy_kJ_per_mol": 48.1, "entropy_at_298_K_J_per_mol_K": 208, "strongest_harmonic_infrared_bands_[cm⁻¹,km/mol]": [[702, 324], [785, 414], [1927, 516]], "atoms_Å": "Al 0.000 0.000 0.000; H 0.311 0.949 -1.230; H 1.128 -0.303 1.071; H -1.438 -0.645 0.160"}}, {"species": "THF", "name": "tetrahydrofuran", "formula": "C4H8O", "smiles": "C1CCOC1", "spin": "singlet"}], "run_times": ["search over shapes, conformers and spins, with the learned potential OrbMol-v2, 3 runs (4 to 17 atoms): 11 to 57 s each on 4 vCPUs (AMD EPYC, Intel Xeon).", "PBE0-D3(BJ) relaxations and vibrations, in the DFT code (17 atoms): 110 s on 8 vCPUs (AMD EPYC).", "single points in four functionals, with PBE0's charges and bond orders, in the DFT code, 2 runs (17 atoms): 49 to 76 s each on 8 vCPUs (AMD EPYC).", "PBE0-D3(BJ) relaxation along soft imaginary modes, and vibrations, in the DFT code (17 atoms): 106 s on 8 vCPUs (AMD EPYC).", "PBE0-D3(BJ) relaxations and vibrations, in the DFT code, 2 runs (4 to 13 atoms): 22 s each on 4 vCPUs (AMD EPYC).", "single points in four functionals, with PBE0's charges and bond orders, in the DFT code, 2 runs (4 to 13 atoms): 12 to 46 s each on 4 vCPUs (AMD EPYC).", "CCSD(T) in a triple-zeta basis, and MP2 in a quadruple-zeta one, in the DFT code, 2 runs (13 to 17 atoms): 18 to 100 s each on 16 vCPUs (AMD EPYC).", "CCSD(T) in a triple-zeta basis, and MP2 in a quadruple-zeta one, in the DFT code (4 atoms): 5 s on 4 vCPUs (AMD EPYC).", "PBE0-D3(BJ) single points of the two unrelaxed fragments, in the DFT code (13 atoms): 9 s on 4 vCPUs (Intel Xeon)."]}